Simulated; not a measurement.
{"material": "GaAs/Zn₀.₈₁₂₅Mg₀.₁₈₇₅S₀.₄₃₇₅Se₀.₅₆₂₅ on GaAs(110)", "family": "junctions between semiconductors of different families", "design": {"substrate": "GaAs", "face": "110", "first": "GaAs", "second": "Zn0.8125Mg0.1875S0.4375Se0.5625"}, "junction": "GaAs/Zn₀.₈₁₂₅Mg₀.₁₈₇₅S₀.₄₃₇₅Se₀.₅₆₂₅ on GaAs(110)", "substrate": "GaAs", "face": "110", "method": "VASP. Each layer is strained to the substrate's lattice and relaxed in r²SCAN+rVV10. Its band edges are HSE06's, plus the shift that spin–orbit coupling gives the valence edge in r²SCAN. A superlattice of the two, relaxed in r²SCAN, lines them up. An alloy's conduction edge is the centre of its lowest unfolded valley. Its valence edge comes from the centre of its cell's three top levels, split again by the standard three-band formula, with its parents' calculated splitting under this strain and the cell's own strength of spin–orbit coupling.", "check_against_measurements": {"summary": "Against 14 measured junctions between families, the barrier for holes missed by 0.38 eV on average and by up to 0.75. Ten have germanium or its tin alloy as one side, six of them from one laboratory, and all ten steps came out too large in size. Only two join a III–V to a II–VI, and both came out about 0.2 eV too small. The other two, with silicon and copper chloride, came out 0.6 eV too small, and silicon-rich layers were left out of these rules after that was seen. Ten were measured on (001), where the offset depends on the interface's make-up, and all were calculated on (110). Barriers for electrons missed by 0.34 on average, their changes were no better than predicting none, and the gaps weren't scored.", "properties": {"barrier for holes": {"bar": "missed, with values 0.38 eV off on average against a bar of 0.34, though its error in a change is 0.17 where predicting no change has 0.49", "least_change_taken_as_resolved": "0.65 eV"}}, "failed": {"barrier for electrons": "an error in a change of 0.34 eV, against a bar of 0.17 and 0.33 for predicting no change"}}, "limits": "The atoms are at rest and the interfaces abrupt. Each layer is taken as coherent and uniform, whether or not it could be grown so. This method's gaps are mostly too small, by up to about 0.3 eV in cubic III–V compounds, 0.5 in cubic II–VI ones and 0.9 in ZnO, so it can close a narrow gap that is really open. Real interfaces between families mix and dope each other, which is left out. Against the centre of the top levels in cells of 256 atoms, in r²SCAN without spin–orbit coupling, an alloy's valence edge was mostly within 0.04 eV, but up to 0.12 too low in alloys of very unlike anions, whose highest, partly localised level lay up to 0.18 above it. The small cell also mixes the valleys, so the conduction edge can lie 0.3 eV above the cell's lowest level, and is then uncertain by about 0.1.", "definition": "A barrier is the step in energy that a carrier meets in passing from the first layer into the second, as the mean of the superlattice's two interfaces. For electrons it is the second layer's conduction edge less the first's, and for holes the first layer's valence edge less the second's.", "barriers_eV": {"HSE06": {"electrons": 0.066, "holes": 1.278}, "HSE06 with spin–orbit coupling": {"electrons": 0.066, "holes": 1.329}}, "alignment_as_calculated": "of type I, with both carriers in the first layer, though its smaller barrier is near enough to zero for the method's error to change the type", "first_layer": {"material": "GaAs", "cell": "four atoms", "unstrained_a_by_Vegards_law_A": 5.651, "mean_strain_in_plane_percent": 0.0, "strain_along_growth_axis_percent": -0.0, "mean_tensile_stress_in_plane_GPa": -0.0, "mean_bond_lengths_A": {"Ga–As": 2.447}, "band_gap_eV": {"HSE06": 1.412, "HSE06 with spin–orbit coupling": 1.304}, "HSE06_valleys_above_conduction_edge_eV": {"Γ": [-0.0], "L": [0.35, 0.35, 0.35, 0.35], "Δ": [0.62, 0.62, 0.62], "X": [0.65, 0.65, 0.65]}, "r2SCAN_splitting_of_top_two_valence_bands_eV": 0.0, "structure_before_relaxing": {"cell_A": [[3.996, 0.0, 0.0], [0.0, 5.651, 0.0], [0.0, 0.0, 3.996]], "symbols": ["Ga", "As", "Ga", "As"], "positions_A": [[0.0, 0.0, 0.999], [0.0, 1.413, 2.997], [1.998, 2.826, 2.997], [1.998, 4.238, 0.999]]}, "structure_after_relaxing": {"cell_A": [[3.996, 0.0, 0.0], [0.0, 5.651, 0.0], [0.0, 0.0, 3.996]], "symbols": ["Ga", "As", "Ga", "As"], "positions_A": [[0.0, 0.0, 0.999], [0.0, 1.413, 2.997], [1.998, 2.826, 2.997], [1.998, 4.238, 0.999]]}}, "second_layer": {"material": "Zn0.8125Mg0.1875S0.4375Se0.5625", "cell": "one special quasirandom structure of 32 atoms", "unstrained_a_by_Vegards_law_A": 5.579, "mean_strain_in_plane_percent": 1.29, "strain_along_growth_axis_percent": -0.97, "mean_tensile_stress_in_plane_GPa": 1.7, "mean_bond_lengths_A": {"Mg–S": 2.44, "Mg–Se": 2.545, "Zn–S": 2.365, "Zn–Se": 2.454}, "band_gap_eV": {"HSE06": 2.756, "HSE06 with spin–orbit coupling": 2.699}, "HSE06_valleys_above_conduction_edge_eV": {"Γ": [0.0], "X": [1.22, 1.21, 1.18], "L": [1.24, 1.22, 1.37, 1.35], "Δ": [1.35, 1.35, 1.32]}, "splitting_of_top_two_valence_bands_from_its_parents_under_this_strain_eV": 0.096, "small_cells_own_highest_level_above_the_valence_edge_eV": 0.017, "structure_before_relaxing": {"cell_A": [[7.992, 0.0, 0.0], [0.0, 11.302, 0.0], [0.0, 0.0, 7.829]], "symbols": ["Zn", "S", "Zn", "Se", "Zn", "S", "Zn", "Se", "Zn", "S", "Zn", "S", "Zn", "Se", "Zn", "Se", "Zn", "S", "Zn", "S", "Zn", "Se", "Mg", "Se", "Zn", "Se", "Mg", "S", "Zn", "Se", "Mg", "Se"], "positions_A": [[0.0, 0.0, 0.979], [0.0, 1.413, 2.936], [1.998, 2.826, 2.936], [1.998, 4.238, 0.979], [0.0, 0.0, 4.893], [0.0, 1.413, 6.851], [1.998, 2.826, 6.851], [1.998, 4.238, 4.893], [0.0, 5.651, 0.979], [0.0, 7.064, 2.936], [1.998, 8.476, 2.936], [1.998, 9.889, 0.979], [0.0, 5.651, 4.893], [0.0, 7.064, 6.851], [1.998, 8.476, 6.851], [1.998, 9.889, 4.893], [3.996, 0.0, 0.979], [3.996, 1.413, 2.936], [5.994, 2.826, 2.936], [5.994, 4.238, 0.979], [3.996, 0.0, 4.893], [3.996, 1.413, 6.851], [5.994, 2.826, 6.851], [5.994, 4.238, 4.893], [3.996, 5.651, 0.979], [3.996, 7.064, 2.936], [5.994, 8.476, 2.936], [5.994, 9.889, 0.979], [3.996, 5.651, 4.893], [3.996, 7.064, 6.851], [5.994, 8.476, 6.851], [5.994, 9.889, 4.893]]}, "structure_after_relaxing": {"cell_A": [[7.992, 0.0, 0.0], [0.0, 11.302, 0.0], [0.0, 0.0, 7.813]], "symbols": ["Zn", "S", "Zn", "Se", "Zn", "S", "Zn", "Se", "Zn", "S", "Zn", "S", "Zn", "Se", "Zn", "Se", "Zn", "S", "Zn", "S", "Zn", "Se", "Mg", "Se", "Zn", "Se", "Mg", "S", "Zn", "Se", "Mg", "Se"], "positions_A": [[0.032, 0.01, 0.996], [-0.002, 1.424, 2.896], [1.995, 2.692, 2.913], [1.979, 4.189, 0.996], [0.031, 0.124, 4.864], [0.051, 1.359, 6.867], [1.924, 2.747, 6.853], [1.977, 4.173, 4.865], [-0.03, 5.604, 1.055], [0.06, 7.047, 2.901], [1.933, 8.468, 2.855], [1.978, 9.925, 1.005], [0.035, 5.678, 4.803], [0.038, 7.034, 6.862], [1.989, 8.53, 6.912], [1.978, 9.913, 4.855], [3.965, -0.049, 1.055], [3.999, 1.426, 2.894], [5.998, 2.76, 2.862], [6.013, 4.26, 1.046], [3.965, 0.065, 4.8], [3.94, 1.374, 6.865], [6.063, 2.806, 6.897], [6.013, 4.261, 4.808], [4.03, 5.544, 0.996], [3.948, 7.064, 2.903], [6.076, 8.492, 2.876], [6.012, 10.051, 1.011], [3.962, 5.614, 4.865], [3.949, 7.035, 6.862], [5.991, 8.564, 6.908], [6.012, 10.044, 4.865]]}}, "superlattice_before_relaxing": {"cell_A": [[7.992, 0.0, 0.0], [0.0, 11.302, 0.0], [0.0, 0.0, 31.61]], "symbols": ["Ga", "As", "Ga", "As", "Ga", "As", "Ga", "As", "Ga", "As", "Ga", "As", "Ga", "As", "Ga", "As", "Ga", "As", "Ga", "As", "Ga", "As", "Ga", "As", "Ga", "As", "Ga", "As", "Ga", "As", "Ga", "As", "Ga", "As", "Ga", "As", "Ga", "As", "Ga", "As", "Ga", "As", "Ga", "As", "Ga", "As", "Ga", "As", "Ga", "As", "Ga", "As", "Ga", "As", "Ga", "As", "Ga", "As", "Ga", "As", "Ga", "As", "Ga", "As", "Zn", "S", "Zn", "Se", "Zn", "S", "Zn", "Se", "Zn", "S", "Zn", "S", "Zn", "Se", "Zn", "Se", "Zn", "S", "Zn", "S", "Zn", "Se", "Mg", "Se", "Zn", "Se", "Mg", "S", "Zn", "Se", "Mg", "Se", "Zn", "S", "Zn", "Se", "Zn", "S", "Zn", "Se", "Zn", "S", "Zn", "S", "Zn", "Se", "Zn", "Se", "Zn", "S", "Zn", "S", "Zn", "Se", "Mg", "Se", "Zn", "Se", "Mg", "S", "Zn", "Se", "Mg", "Se"], "positions_A": [[0.0, 0.0, 0.999], [0.0, 1.413, 2.997], [1.998, 2.826, 2.997], [1.998, 4.238, 0.999], [0.0, 0.0, 4.995], [0.0, 1.413, 6.993], [1.998, 2.826, 6.993], [1.998, 4.238, 4.995], [0.0, 0.0, 8.991], [0.0, 1.413, 10.989], [1.998, 2.826, 10.989], [1.998, 4.238, 8.991], [0.0, 0.0, 12.987], [0.0, 1.413, 14.984], [1.998, 2.826, 14.984], [1.998, 4.238, 12.987], [0.0, 5.651, 0.999], [0.0, 7.064, 2.997], [1.998, 8.476, 2.997], [1.998, 9.889, 0.999], [0.0, 5.651, 4.995], [0.0, 7.064, 6.993], [1.998, 8.476, 6.993], [1.998, 9.889, 4.995], [0.0, 5.651, 8.991], [0.0, 7.064, 10.989], [1.998, 8.476, 10.989], [1.998, 9.889, 8.991], [0.0, 5.651, 12.987], [0.0, 7.064, 14.984], [1.998, 8.476, 14.984], [1.998, 9.889, 12.987], [3.996, 0.0, 0.999], [3.996, 1.413, 2.997], [5.994, 2.826, 2.997], [5.994, 4.238, 0.999], [3.996, 0.0, 4.995], [3.996, 1.413, 6.993], [5.994, 2.826, 6.993], [5.994, 4.238, 4.995], [3.996, 0.0, 8.991], [3.996, 1.413, 10.989], [5.994, 2.826, 10.989], [5.994, 4.238, 8.991], [3.996, 0.0, 12.987], [3.996, 1.413, 14.984], [5.994, 2.826, 14.984], [5.994, 4.238, 12.987], [3.996, 5.651, 0.999], [3.996, 7.064, 2.997], [5.994, 8.476, 2.997], [5.994, 9.889, 0.999], [3.996, 5.651, 4.995], [3.996, 7.064, 6.993], [5.994, 8.476, 6.993], [5.994, 9.889, 4.995], [3.996, 5.651, 8.991], [3.996, 7.064, 10.989], [5.994, 8.476, 10.989], [5.994, 9.889, 8.991], [3.996, 5.651, 12.987], [3.996, 7.064, 14.984], [5.994, 8.476, 14.984], [5.994, 9.889, 12.987], [0.032, 0.01, 16.98], [7.99, 1.424, 18.88], [1.995, 2.692, 18.896], [1.979, 4.189, 16.979], [0.031, 0.124, 20.847], [0.051, 1.359, 22.85], [1.924, 2.747, 22.836], [1.977, 4.173, 20.848], [7.962, 5.604, 17.039], [0.06, 7.047, 18.884], [1.933, 8.468, 18.838], [1.978, 9.925, 16.988], [0.035, 5.678, 20.786], [0.038, 7.034, 22.845], [1.989, 8.53, 22.895], [1.978, 9.913, 20.839], [3.965, 11.253, 17.038], [3.999, 1.426, 18.877], [5.998, 2.76, 18.846], [6.013, 4.26, 17.029], [3.965, 0.065, 20.783], [3.94, 1.374, 22.849], [6.063, 2.806, 22.88], [6.013, 4.261, 20.792], [4.03, 5.544, 16.979], [3.948, 7.064, 18.886], [6.076, 8.492, 18.859], [6.012, 10.051, 16.995], [3.962, 5.614, 20.848], [3.949, 7.035, 22.846], [5.991, 8.564, 22.891], [6.012, 10.044, 20.848], [0.032, 0.01, 24.793], [7.99, 1.424, 26.693], [1.995, 2.692, 26.709], [1.979, 4.189, 24.792], [0.031, 0.124, 28.66], [0.051, 1.359, 30.663], [1.924, 2.747, 30.649], [1.977, 4.173, 28.661], [7.962, 5.604, 24.852], [0.06, 7.047, 26.697], [1.933, 8.468, 26.651], [1.978, 9.925, 24.801], [0.035, 5.678, 28.599], [0.038, 7.034, 30.658], [1.989, 8.53, 30.708], [1.978, 9.913, 28.652], [3.965, 11.253, 24.851], [3.999, 1.426, 26.69], [5.998, 2.76, 26.659], [6.013, 4.26, 24.842], [3.965, 0.065, 28.596], [3.94, 1.374, 30.662], [6.063, 2.806, 30.694], [6.013, 4.261, 28.605], [4.03, 5.544, 24.792], [3.948, 7.064, 26.699], [6.076, 8.492, 26.672], [6.012, 10.051, 24.808], [3.962, 5.614, 28.661], [3.949, 7.035, 30.659], [5.991, 8.564, 30.704], [6.012, 10.044, 28.661]]}, "superlattice_after_relaxing": {"cell_A": [[7.992, 0.0, 0.0], [0.0, 11.302, 0.0], [0.0, 0.0, 31.61]], "symbols": ["Ga", "As", "Ga", "As", "Ga", "As", "Ga", "As", "Ga", "As", "Ga", "As", "Ga", "As", "Ga", "As", "Ga", "As", "Ga", "As", "Ga", "As", "Ga", "As", "Ga", "As", "Ga", "As", "Ga", "As", "Ga", "As", "Ga", "As", "Ga", "As", "Ga", "As", "Ga", "As", "Ga", "As", "Ga", "As", "Ga", "As", "Ga", "As", "Ga", "As", "Ga", "As", "Ga", "As", "Ga", "As", "Ga", "As", "Ga", "As", "Ga", "As", "Ga", "As", "Zn", "S", "Zn", "Se", "Zn", "S", "Zn", "Se", "Zn", "S", "Zn", "S", "Zn", "Se", "Zn", "Se", "Zn", "S", "Zn", "S", "Zn", "Se", "Mg", "Se", "Zn", "Se", "Mg", "S", "Zn", "Se", "Mg", "Se", "Zn", "S", "Zn", "Se", "Zn", "S", "Zn", "Se", "Zn", "S", "Zn", "S", "Zn", "Se", "Zn", "Se", "Zn", "S", "Zn", "S", "Zn", "Se", "Mg", "Se", "Zn", "Se", "Mg", "S", "Zn", "Se", "Mg", "Se"], "positions_A": [[0.011, 0.031, 1.073], [0.0, 1.514, 3.02], [1.994, 2.921, 3.059], [1.983, 4.259, 1.036], [-0.002, 0.085, 5.016], [0.001, 1.501, 7.017], [1.998, 2.913, 7.032], [1.999, 4.335, 5.046], [0.002, 0.092, 9.018], [0.004, 1.504, 11.016], [1.999, 2.922, 11.02], [1.998, 4.328, 9.024], [0.001, 0.093, 13.013], [0.001, 1.444, 15.034], [1.999, 2.816, 14.909], [2.001, 4.345, 13.013], [0.001, 5.659, 1.122], [-0.002, 7.17, 3.036], [1.995, 8.574, 3.04], [1.994, 9.924, 1.011], [-0.003, 5.741, 5.03], [-0.0, 7.155, 7.03], [1.998, 8.566, 7.04], [1.999, 9.979, 5.041], [0.002, 5.738, 9.024], [0.002, 7.15, 11.02], [1.999, 8.564, 11.04], [1.998, 9.979, 9.04], [0.0, 5.762, 13.034], [-0.011, 7.123, 15.061], [1.999, 8.51, 15.009], [2.001, 9.978, 13.046], [3.986, 0.01, 1.115], [3.993, 1.516, 3.037], [5.994, 2.935, 3.044], [5.996, 4.294, 1.032], [3.997, 0.089, 5.028], [3.996, 1.502, 7.027], [5.994, 2.913, 7.045], [5.993, 4.326, 5.053], [3.996, 0.09, 9.024], [3.995, 1.505, 11.018], [5.996, 2.916, 11.042], [5.995, 4.326, 9.041], [4.0, 0.098, 13.014], [4.001, 1.445, 15.036], [6.0, 2.848, 14.975], [5.994, 4.341, 13.041], [3.983, 5.641, 1.115], [3.996, 7.166, 3.025], [5.995, 8.594, 3.042], [5.998, 9.971, 1.043], [3.999, 5.745, 5.024], [3.997, 7.155, 7.025], [5.995, 8.566, 7.042], [5.992, 9.976, 5.052], [3.996, 5.737, 9.016], [3.997, 7.152, 11.007], [5.996, 8.56, 11.016], [5.996, 9.983, 9.031], [3.999, 5.769, 13.019], [4.012, 7.122, 15.046], [5.997, 8.538, 14.953], [5.995, 9.985, 12.999], [0.018, -0.045, 16.945], [7.993, 1.337, 18.877], [2.001, 2.606, 18.85], [1.999, 4.177, 16.958], [0.032, 0.043, 20.836], [0.048, 1.28, 22.831], [1.924, 2.666, 22.798], [1.975, 4.09, 20.808], [7.942, 5.599, 16.947], [0.053, 6.961, 18.87], [1.934, 8.37, 18.813], [1.99, 9.862, 16.974], [0.032, 5.595, 20.764], [0.03, 6.959, 22.814], [1.988, 8.445, 22.852], [1.979, 9.833, 20.803], [3.983, 11.244, 16.938], [4.005, 1.341, 18.849], [6.004, 2.663, 18.797], [6.014, 4.162, 16.955], [3.968, -0.017, 20.75], [3.944, 1.294, 22.814], [6.065, 2.724, 22.834], [6.013, 4.174, 20.74], [4.072, 5.553, 16.892], [3.952, 6.975, 18.883], [6.068, 8.391, 18.783], [6.002, 9.923, 16.879], [3.963, 5.529, 20.837], [3.952, 6.957, 22.826], [5.986, 8.492, 22.823], [6.015, 9.957, 20.768], [0.029, -0.077, 24.762], [7.985, 1.333, 26.667], [1.99, 2.598, 26.677], [1.977, 4.106, 24.763], [0.036, 0.04, 28.642], [0.073, 1.305, 30.649], [1.92, 2.78, 30.74], [1.97, 4.064, 28.638], [7.959, 5.527, 24.813], [0.047, 6.963, 26.669], [1.925, 8.377, 26.603], [1.977, 9.838, 24.759], [0.038, 5.563, 28.553], [0.059, 6.955, 30.596], [1.988, 8.496, 30.67], [1.973, 9.833, 28.589], [3.964, 11.172, 24.81], [3.997, 1.336, 26.659], [5.996, 2.667, 26.6], [6.012, 4.176, 24.791], [3.957, -0.027, 28.568], [3.923, 1.335, 30.624], [6.071, 2.719, 30.629], [6.012, 4.161, 28.542], [4.029, 5.465, 24.769], [3.944, 6.974, 26.691], [6.064, 8.409, 26.621], [6.008, 9.959, 24.754], [3.953, 5.489, 28.636], [3.923, 6.952, 30.616], [5.986, 8.437, 30.624], [6.012, 9.963, 28.615]]}, "run_times": ["r²SCAN+rVV10 relaxation of a strained layer in VASP, 2 runs (4 to 32 atoms): 31 to 1,730 s each on 16 vCPUs (AMD EPYC).", "r²SCAN and HSE06 levels of a strained layer in VASP, 2 runs (4 to 32 atoms): 118 to 1,875 s each on 16 vCPUs (AMD EPYC).", "r²SCAN levels of a strained layer, without and with spin–orbit coupling, in VASP, 2 runs (4 to 32 atoms): 30 to 503 s each on 16 vCPUs (AMD EPYC).", "r²SCAN relaxation of the superlattice in VASP (128 atoms): 3,770 s on 60 vCPUs (Intel Xeon)."]}